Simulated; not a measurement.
{"formula": "BaCo2Sn2O7", "space_group": "C2/m", "property": "magnetic ground state among collinear orders", "method": {"name": "r²SCAN+U (U = 2.3 eV on Co)", "program": "dft", "known_error": "On oxides and halides with a U in our tests, it told rightly whether a magnet has a net moment or is an antiferromagnet in 158 of 184, missed measured ordered moments by 0.3 μB on average, and gave an order to 10 of 11 that really have none. Its competing phases and elements may have used any of our builds. Put on one zero, their energies agreed within 0.13 meV per atom in nine of ten, but about one magnetic run in fifty ended in another state."}, "notes": ["The moments are spins alone, and a site's is that within a sphere whose radius is about 0.4 of its atom's shortest bond.", "A label such as O3 counts that element's sites, in the structure's order.", "The values with spin–orbit coupling rest on a further run, with no atom moved and the spins started along c. All the others leave it out.", "In our tests on oxides, the gap in r²SCAN with a U missed measured ones by 0.5 eV on average, and was about as often too wide as too narrow.", "With a U, an order of the d orbitals can distort a crystal far more than it really does."], "caution": "Some of these results are doubtful; see the notes after them.", "structure": {"cell": {"a": 5.888, "b": 5.899, "c": 9.079, "beta": 108.89}, "sites": [["Ba", "2a", 0, 0, 0], ["Co", "4h", 0, 0.2476, 0.5], ["Sn", "4i", 0.3827, 0, 0.7651], ["O", "2b", 0, 0.5, 0], ["O", "4i", 0.2668, 0, 0.5269], ["O", "8j", 0.1266, 0.2485, 0.7565]], "relaxed_in": "r²SCAN+U (U = 2.3 eV on Co)", "starting_structure": "a calculated one from the Alexandria database"}, "values": {"magnetic_order": "antiferromagnetic", "kind_of_order_is_decided_in_this_method": true, "net_moment_μB_per_formula_unit": 0.0, "site_moments_μB": {"Co": [2.59, -2.59], "O3": [0.03, -0.03]}, "with_spin_orbit": {"sizes_of_spin_moments_μB": {"Co": 2.59}}, "without_it_on_the_same_k_points": {"sizes_of_spin_moments_μB": {"Co": 2.59}}, "list_of_orders": [{"order": "the ground state's order (spins opposed in half of the Co–Co pairs at 2.95 Å, all at 4.17 Å and all at 8.61 Å)", "energy_meV_per_magnetic_atom": -37}, {"order": "spins opposed in half of the Co–Co pairs at 2.95 Å, all at 4.17 Å and none at 8.61 Å", "energy_meV_per_magnetic_atom": -35}, {"order": "spins opposed in half of the Co–Co pairs at 2.95 Å, half at 4.17 Å and half at 8.61 Å", "energy_meV_per_magnetic_atom": -16.4}, {"order": "spins opposed in none of the Co–Co pairs at 2.95 Å, none at 4.17 Å and all at 8.61 Å", "energy_meV_per_magnetic_atom": -0.1}, {"order": "parallel spins", "energy_meV_per_magnetic_atom": 0}]}, "ground_state": {"method": "r²SCAN+U", "program": "dft", "energy_above_hull_meV_per_atom": 49}, "notes_on_the_results": {"notes": ["By their coarse meshes of k-points, the list's energies can be several meV off.", "The crystal's structure is within 0.1 Å of space group I4/mmm.", "The crystal's relaxation began in space group I4/mmm with 12 atoms in the primitive cell, and didn't keep that symmetry.", "Spins are parallel out to 2.92 Å, and opposed in all of the Co–Co pairs at 2.94 Å and in none at 2.98 Å. The spins form alternating (100) layers, 2.8 Å apart. In the usual tetragonal axes of the undistorted crystal, they are (112) layers. The pairs that O bridges at over 140° are Co–O–Co at 4.17 Å (167°), all opposed.", "This is the lowest state found from eight collinear starts. The list's distances and energies, per Co, are from rougher runs with fewer k-points, on the structure relaxed from parallel spins. With the two compared states relaxed and with the full k-points, this state lies 38 meV per Co below parallel spins. The list leaves out further states, from +10.8 up.", "The electrons with a U may settle in several states, and this is the lowest that a search found in this cell. The orbitals with a U have less symmetry than the starting structure, and the atoms were free to follow. A run that starts from free atoms' orbitals, with high parallel spins, ends instead in another insulating state. That lies 24 meV per atom above the lowest state that a search of the orbitals finds, with both on a starting guess that a learned potential had relaxed and DFT hadn't."]}}